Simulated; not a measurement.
{"formula": "AgAu2Al2", "space_group": "P4/mbm", "property": "optical response and colour of a metal", "method": {"name": "r²SCAN", "program": "dft", "known_error": "In our tests on 21 metals, its reflectance near 633 nm missed the measured one by 4 percentage points in the median, but by 19 to 28 in copper, TiN and AuAl₂, and in an earlier test by 38 in VN."}, "notes": ["The spectrum is that of independent particles, without local fields or spin–orbit coupling. The free electrons' damping isn't calculated, but taken as 0.1 eV. The transitions between bands are smeared by 0.1 eV, and their lifetimes, which would smooth peaks and dips, are left out.", "A reflectance is a flat surface's at normal incidence, and the colour is that of its mirror reflection in daylight. They and ε are means over polarisations. The film is free-standing and has that mean ε, and the sunlight is AM1.5G. The sphere is far smaller than the wavelength, and a value for a range is a mean over photon energy.", "r²SCAN puts the filled d bands of Ag and Au too high, so any transitions from them begin too low, in a true metal by some tenths of an eV.", "The lowest plasmon is taken as the first energy at which ε₁ rises through zero with an ε₂ under 2, or under 5 if that zero is sharp. The strongest peak of energy loss can lie far higher. Over 8 eV ε₁ often grazes zero, so the plasmon can be many eV wide, and another zero could have counted. Its energy hasn't been tested against measurement."], "structure": {"cell": {"a": 7.438, "c": 3.065}, "sites": [["Ag", "2a", 0, 0, 0], ["Au", "4g", 0.1407, 0.6407, 0], ["Al", "4h", 0.3413, 0.8413, 0.5]], "relaxed_in": "r²SCAN", "starting_structure": "a calculated one from the Alexandria database"}, "values": {"unscreened_plasma_energy_of_free_electrons_eV": 6.64, "least_unscreened_plasma_energy_over_polarisations_eV": 6.09, "polarisation_of_plasmon_and_onset": "along c", "lowest_plasmon_eV": 13.9, "interband_onset_eV": null, "reflectance_percent": {"450 nm": 75, "550 nm": 77, "633 nm": 79, "650 nm": 79}, "permittivity_at_633_nm": {"ε1": -26, "ε2": 22}, "interband_ε2": {"0.5 eV": 53, "0.75 eV": 48, "1 eV": 51, "1.25 eV": 49, "1.5 eV": 43, "2 eV": 19, "3 eV": 8.4, "5 eV": 2.9}, "plasmonic_quality_−ε1/ε2_at_633_nm": 1.2, "colour_CIELAB": {"L*": 90, "a*": 1, "b*": 2, "C*": 2}, "sunlight_absorbed_by_an_opaque_piece_percent": 23, "daylight_through_a_10_nm_film_percent": 19, "width_of_hyperbolic_range_eV": 0.0, "absorption_of_a_small_sphere_in_water_um2_per_um3": {"400 to 700 nm": 11, "700 to 1350 nm": 2.4}, "mean_interband_ε2_from_800_to_2500_nm": 48}, "ground_state": {"method": "r²SCAN", "program": "dft", "energy_above_hull_meV_per_atom": 112, "magnetic_order": "none"}, "notes_on_the_results": {"notes": ["The free electrons' plasma energy is 6.64 eV (6.1 across c and 7.6 along c). The plasmon is given for light polarised along c, where the crystal conducts best. That polarisation's ε₁ first rises through zero at 5.55 eV, but with an ε₂ of 2.4 that is too damped to count as a plasmon. With such a loss a zero counts only if its width is under a fifth of its energy, and this one's width is 1.64 eV. The lowest zero that is sharp, or has little loss, is the plasmon at 13.90 eV.", "For light polarised along c, the ε₂ of the transitions between bands is already over 1 at 0.3 eV, the lowest energy that is looked at, so no onset is given. A clear window, in which it stays under 1 just above the plasmon, is looked for only where the plasmon lies under 5 eV.", "At 633 nm, by axis, ε is −22 + 24i across c and −35 + 18i along c. Depending on the polarisation, it reflects 76% across c and 87% along c, a contrast of 11 points.", "Between 0.5 and 5 eV, a small sphere of it in water absorbs with its most prominent peak at 4.61 eV, where its cross-section for each volume is 161 μm² per μm³ and ε is −2.9 + 2.3i for the polarisation that absorbs most. The sphere's plasmon needs ε₁ near −3.5 and a small ε₂.", "From 5.55 eV to 6.40 eV, ε₁ is negative for one polarisation and positive for another, and that is the widest of several such stretches. But to count as hyperbolic it has to be larger in size than ε₂ in both, and no such range is 0.05 eV wide. Within that stretch it comes nearest at 5.90 eV, where ε is −0.53 + 3.1i across c and 0.54 + 3.1i along c."]}, "run_times": {"this_property": ["r²SCAN single point with independent-particle optics (10 atoms, 350 k-points, 175-point k-mesh for the optics, 115 bands, k·p interpolation between the k-points): 1.8 min on 4 vCPUs (Intel Xeon)."]}}